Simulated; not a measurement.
{"formula": "Mn2As2O7", "space_group": "C2/m", "property": "phonon spectrum", "method": {"name": "harmonic phonons by finite displacements in r²SCAN+U", "program": "Our DFT code for the forces and phonopy 4.13 for the interpolation, with our own scripts for the force constants and sums", "known_error": "In our tests of r²SCAN, 11 of 136 crystals with a measured structure had an imaginary mode, and in 7 crystals whose lowest mode was at 20i to 73i cm⁻¹, VASP's lay within 9 cm⁻¹ of it."}, "notes": ["The force constants are from frozen waves at 9 distinct wavevectors, on a superlattice that is at least 11 Å across.", "The LO–TO splitting is from Born charges and ε∞ found by perturbation theory in our DFT code with PBEsol+U, on the crystal as relaxed in PBEsol+U, with a U of 3.9 eV on Mn, so the longitudinal modes and the highest frequency are less sure than the rest.", "The optical frequencies at Γ are without the shift of the longitudinal modes.", "The zone's boundary is listed only where a wave doubles the cell.", "The dispersion's lines are in the reciprocal axes of the conventional cell, and run from Γ up to the wave that doubles the primitive cell. A point with * is interpolated, which is least sure for the lowest branches, and can make a real mode imaginary. At ζ = 0 the longitudinal modes have their shift for that direction.", "A negative frequency is an imaginary one.", "Wavevectors q are in the reciprocal axes of the conventional cell. After ≡ comes the shortest equivalent one.", "The remaining notes are on the crystal's structure and ground state.", "In our tests on oxides of divalent Mn or Ni, the gap in r²SCAN with a U was mostly too narrow, by up to 1.8 eV.", "r²SCAN+U can choose the wrong magnetic order, or give one to a crystal that really has none."], "caution": "Some of these results are doubtful; see the notes after them.", "values": {"has_imaginary_modes": true, "most_imaginary_frequency_cm-1": -66, "most_imaginary_at": "q = (1/2, 1/2, 1/2)", "highest_frequency_cm-1": 1018, "optical_frequencies_at_gamma_cm-1": [-64, -42, 128, 136, 157, 158, 175, 176, 206, 248, 263, 286, 292, 307, 321, 323, 346, 360, 361, 394, 413, 457, 472, 784, 819, 823, 845, 854, 858, 957], "highest_longitudinal_frequency_at_gamma_cm-1": 1018, "frequencies_at_zone_boundary_cm-1": {"q = (1/2, 1/2, 1/2)": [-66, -51, 93, 104, 116, 130, 135, 147, 165, 188, 201, 212, 216, 245, 263, 270, 302, 326, 344, 356, 365, 387, 422, 430, 445, 463, 780, 821, 821, 857, 864, 893, 973], "q = (1, 0, 1/2) ≡ (0, 1, 1/2)": [-65, -60, 81, 117, 122, 124, 126, 127, 139, 148, 172, 238, 240, 270, 273, 277, 303, 308, 350, 351, 369, 383, 399, 403, 440, 489, 788, 822, 823, 856, 862, 883, 962], "q = (0, 0, 1/2)": [-57, -51, 104, 111, 112, 121, 128, 176, 176, 186, 199, 217, 222, 232, 247, 267, 305, 313, 351, 355, 374, 378, 390, 435, 438, 480, 810, 822, 823, 832, 852, 916, 971], "q = (1/2, 1/2, 0)": [-56, -30, 66, 103, 113, 124, 133, 146, 159, 190, 200, 211, 211, 250, 278, 285, 326, 326, 334, 351, 354, 372, 406, 439, 461, 490, 790, 822, 844, 853, 863, 870, 992], "q = (1, 0, 0) ≡ (0, 1, 0)": [-37, 3, 93, 112, 115, 132, 139, 153, 171, 181, 183, 231, 232, 245, 255, 280, 304, 331, 337, 348, 353, 368, 391, 399, 467, 499, 799, 815, 832, 838, 861, 906, 966]}, "dispersion_cm-1": {"(ζ, 0, 0)": {"ζ = 0": [-64, 0, 0, 0, 25, 128, 136, 157, 167, 175, 176, 209, 248, 263, 292, 307, 319, 321, 330, 346, 360, 361, 413, 457, 472, 490, 797, 819, 845, 853, 854, 858, 1007], "ζ = 1/2*": [-45, -41, 83, 83, 112, 126, 135, 145, 160, 167, 186, 205, 249, 256, 276, 280, 324, 326, 337, 345, 358, 372, 403, 434, 467, 497, 798, 818, 843, 843, 858, 881, 995], "ζ = 1": [-37, 3, 93, 112, 115, 132, 139, 153, 171, 181, 183, 231, 232, 245, 255, 280, 304, 331, 337, 348, 353, 368, 391, 399, 467, 499, 799, 815, 832, 838, 861, 906, 966]}, "(0, ζ, 0)": {"ζ = 0": [-46, -41, 0, 0, 0, 128, 136, 157, 158, 176, 186, 206, 248, 277, 286, 292, 307, 321, 323, 346, 360, 394, 397, 413, 472, 473, 784, 823, 845, 854, 858, 901, 957], "ζ = 1/2*": [-39, -37, 41, 65, 110, 132, 135, 153, 163, 188, 200, 206, 214, 269, 279, 289, 306, 324, 328, 349, 353, 383, 391, 407, 468, 488, 789, 821, 842, 846, 857, 904, 962], "ζ = 1": [-37, 3, 93, 112, 115, 132, 139, 153, 171, 181, 183, 231, 232, 245, 255, 280, 304, 331, 337, 348, 353, 368, 391, 399, 467, 499, 799, 815, 832, 838, 861, 906, 966]}, "(0, 0, ζ)": {"ζ = 0": [-64, -32, 0, 0, 0, 128, 136, 157, 165, 175, 176, 248, 263, 265, 292, 297, 307, 321, 344, 346, 360, 361, 395, 413, 457, 472, 786, 819, 845, 854, 858, 901, 969], "ζ = 1/6*": [-65, -37, 40, 45, 74, 126, 137, 157, 166, 169, 188, 238, 248, 265, 284, 289, 307, 320, 344, 350, 364, 368, 392, 414, 456, 475, 789, 819, 840, 849, 856, 907, 970], "ζ = 1/4": [-64, -42, 59, 67, 108, 122, 138, 150, 171, 173, 194, 228, 236, 263, 274, 281, 306, 318, 346, 354, 368, 373, 391, 417, 453, 477, 794, 820, 836, 844, 855, 911, 971], "ζ = 1/2": [-57, -51, 104, 111, 112, 121, 128, 176, 176, 186, 199, 217, 222, 232, 247, 267, 305, 313, 351, 355, 374, 378, 390, 435, 438, 480, 810, 822, 823, 832, 852, 916, 971]}}, "density_of_states": {"bin_width_cm-1": 100, "percent_of_modes": [5, 22, 15, 19, 11, 0, 0, 3, 15, 4, 0], "percent_imaginary": 6.0}, "mean_frequency_cm-1": null, "zero_point_energy_meV_per_atom": null, "vibrational_entropy_J_per_K_mol_atoms": null, "isochoric_heat_capacity_J_per_K_mol_atoms": null}, "structure": {"cell": {"a": 6.78, "b": 8.774, "c": 4.822, "beta": 102.72}, "sites": [["Mn", "4g", 0, 0.3069, 0], ["As", "4i", 0.2308, 0, 0.4055], ["O", "2c", 0, 0, 0.5], ["O", "4i", 0.3949, 0, 0.7213], ["O", "8j", 0.2346, 0.1592, 0.2149]], "relaxed_in": "r²SCAN+U (U = 1.7 eV on Mn)", "starting_structure": "a measured one from the Crystallography Open Database"}, "ground_state": {"method": "r²SCAN+U", "program": "our DFT code", "energy_above_hull_meV_per_atom": 0, "magnetic_order": "antiferromagnetic"}, "notes_on_the_results": {"notes": ["There are imaginary modes at 9 of the 9 wavevectors that were calculated. The lowest calculated mode is 66i cm⁻¹ at q = (1/2, 1/2, 1/2). It has 88% of its kinetic energy on O. O moves furthest. So the crystal would distort at 0 K, unless zero-point motion prevents it. Heat can make such a structure stable, which harmonic phonons can't show.", "The sums over the modes don't count as values, since they need every mode to be real. With every imaginary mode, which is 6.0% of all, taken as a real one of the same size, the sums over the zone give a mean frequency of 376 cm⁻¹, a zero-point energy of 70.0 meV per atom, and at 298 K an entropy of 21.6 and a heat capacity of 18.6 J/(K·mol of atoms). The lowest gap in the spectrum runs from 503 to 776 cm⁻¹.", "The forces are those of its calculated antiferromagnetic order at 0 K.", "The remaining notes are on the crystal's structure and ground state.", "In rougher runs, whose k-points may differ, another magnetic order lies only 1.4 meV per Mn above the one that is given, and has a gap in r²SCAN+U that is about 0.3 eV narrower."]}, "run_times": {"this_property": ["Our DFT code, r²SCAN+U single point, 127 runs (spin-polarised): from 17 s (22 atoms, 96 k-points) to 3.2 min (44 atoms, 48 k-points) on 16 vCPUs, summing to 2.2 h.", "Our DFT code, PBEsol+U single point (22 atoms, 45 k-points, spin-polarised): 20 s on 4 vCPUs (AMD EPYC).", "Our DFT code, PBEsol+U single point (22 atoms, 135 k-points, spin-polarised): 16 s on 16 vCPUs (AMD EPYC).", "Our DFT code, PBEsol+U relaxation (22 atoms, 45 k-points, spin-polarised, 6 steps): 11 s on 16 vCPUs (AMD EPYC).", "Our DFT code, PBEsol+U single point with band energies, 2 runs (22 atoms, 135 k-points, spin-polarised): 17 s (bands at 5 k-points) and 29 s (bands at 74 k-points) on 16 vCPUs.", "Our DFT code, PBEsol+U DFPT permittivity and Born charges with their ground state (22 atoms, 63 k-points, 256-point k-mesh for the field's response in a reduced basis, spin-polarised): 4.6 min on 32 vCPUs (AMD EPYC).", "phonopy, phonon spectrum and thermal properties from given force constants (11 atoms): 8 s on 4 vCPUs (Intel Xeon).", "phonopy, phonon density of states from given force constants (11 atoms): 4 s on 4 vCPUs (Intel Xeon).", "phonopy, phonon dispersion from given force constants (11 atoms): 2 s on 4 vCPUs (Intel Xeon).", "Together these used 38 vCPU-hours."]}}